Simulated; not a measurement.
{"material": "Sb on diamond(111)", "family": "contacts to diamond", "design": {"semiconductor": "diamond", "face": "(111)", "contact": "Sb", "termination": null}, "name": "Sb on diamond(111)", "semiconductor": "diamond", "semiconductor_face": "(111)", "contact": "Sb", "contact_structure": "arsenic type", "contact_space_group": "R-3m", "spin": "none, so any magnetic order is left out", "terminating_element": null, "segregated_element": null, "method": "Periodic cells of alternating semiconductor and contact, each with two interfaces and its own orientation of the contact, which takes the strain. The learned potential PET-MAD chose each cell's endings and arrangement. Our DFT code then relaxed all but the semiconductor's middle in r²SCAN (PAW, 480 eV). A barrier joins r²SCAN's Fermi level to the bulk's HSE06 band edges through the electrostatic potential in that middle, with spin–orbit coupling in the valence edge. It and the interface energy are means of the cell's two interfaces. The interface energy is against the bulk semiconductor and the strained contact, whose strain energy is the learned potential's, at the chemical potentials given, which are in the middle of any range that is left free, and against the pure element for any added atoms. That with no reservoir has each cell at the potentials that favour it least, of those that the two crystals allow. A relaxation has settled once its forces are under 0.12 eV/Å and the next step promises under 0.03 eV, or once they are under 0.35 eV/Å and two steps have gained under 0.03 eV.", "check_against_measurements": {"summary": "This method failed its comparison with measurements on such contacts. Against published hole barriers of 38 contacts on bare or terminated diamond, it was 0.62 eV off (root mean square), and 0.31 eV too high on average. The difference between two contacts or terminations was 0.66 eV off, which ties with the 0.67 eV of predicting none. Compounds and interface energies are unchecked. That comparison came before terminated faces were made to keep their order, and a rerun of most of those cases was no better. The calculated gap is 5.30 eV, against a measured 5.47 (as quoted by Baumann and Nemanich, Journal of Applied Physics 83, 2072, 1998). So these values are this method's, and aren't known to be a real contact's.", "properties": {}}, "notes": ["with one cell, the barrier is that of the arrangement found, and another search could give a different one", "every interface is clean and at 0 K; the search lets the outer 3 to 4 Å of each crystal mix, which for a reactive metal can take up most or all of the contact, as that may be only 11 Å thick", "the search is short and can miss the lowest arrangement, and the barriers have no image lowering or band bending", "the k-mesh is shifted to leave out the zone's centre, so states at a band's very edge aren't sampled; a negative barrier means that the Fermi level lies in the band, and its size is rough", "VASP supplied the band edges' small steps from the k-mesh to the true extrema, and the spin–orbit shift"], "electron_barrier_eV": 3.79, "hole_barrier_eV": 1.51, "hse06_band_gap_eV": 5.3, "interface_energy_J_per_m2": 3.32, "interface_energy_with_no_reservoir_J_per_m2": 3.32, "values_are": "means over the cells", "cells_without_a_result": 0, "barrier_standard_error_eV": 0.14, "barrier_standard_error_is": "from the 0.14 eV by which such a contact's cells usually scatter", "chemical_potentials_against_the_elements_eV": {"C": 0.0, "Sb": 0.0}, "cells": [{"contact_face": "(0001)", "contact_strains_percent": [0.5, 0.5], "area_angstrom2": 32.9, "formula": "C120Sb16", "electron_barrier_eV": 3.79, "hole_barrier_eV": 1.51, "interface_energy_J_per_m2": 3.32, "k_mesh": [6, 4, 1], "largest_force_eV_per_angstrom": 0.224, "relaxation_settled": true, "thickest_mixed_layer_angstrom": 0.0, "contact_atoms": 16, "contact_atoms_over_3.6_angstrom_from_the_semiconductors": 12, "structure_from_the_learned_potential": {"lattice_angstrom": [[0.0, 4.361, 0.0], [-7.553, 0.0, 0.0], [-2.531, 1.47, 37.451]], "species": ["Sb", "Sb", "Sb", "Sb", "C", "C", "C", "C", "C", "C", "C", "C", "C", "C", "C", "C", "C", "C", "C", "C", "C", "C", "C", "C", "C", "C", "C", "C", "C", "C", "C", "C", "C", "C", "C", "C", "C", "C", "C", "C", "C", "C", "C", "C", "C", "C", "C", "C", "C", "C", "C", "C", "C", "C", "C", "C", "C", "C", "C", "C", "C", "C", "C", "C", "C", "C", "C", "C", "C", "C", "C", "C", "C", "C", "C", "C", "C", "C", "C", "C", "C", "C", "C", "C", "C", "C", "C", "C", "C", "C", "C", "C", "C", "C", "C", "C", "C", "C", "C", "C", "C", "C", "C", "C", "C", "C", "C", "C", "C", "C", "C", "C", "C", "C", "C", "C", "C", "C", "C", "C", "C", "C", "C", "C", "Sb", "Sb", "Sb", "Sb", "Sb", "Sb", "Sb", "Sb", "Sb", "Sb", "Sb", "Sb"], "cartesian_positions_angstrom": [[-1.291, 3.63, -13.106], [-5.059, 1.454, -13.112], [-6.299, 3.632, -10.305], [-2.518, 1.458, -10.305], [-5.078, 2.933, -8.463], [-7.511, 2.93, -8.465], [-2.523, 2.86, -8.465], [-6.297, 0.673, -8.469], [-3.737, 0.751, -8.467], [-1.299, 0.755, -8.467], [-3.78, 3.635, -8.063], [-7.55, 1.452, -8.066], [-5.04, 1.452, -8.068], [-1.26, 3.636, -8.073], [-6.296, 3.633, -7.863], [-2.519, 1.453, -7.866], [-3.776, 3.634, -6.432], [-7.556, 1.459, -6.434], [-1.253, 3.632, -6.438], [-5.034, 1.456, -6.431], [-6.298, 3.632, -6.369], [-2.519, 1.45, -6.37], [-2.514, 4.349, -5.91], [-0.005, 0.009, -5.91], [-3.78, 2.186, -5.911], [-1.258, 2.183, -5.909], [-5.031, 0.002, -5.91], [-6.295, 2.173, -5.907], [-0.005, 0.002, -4.363], [-3.783, 2.181, -4.366], [-2.517, 4.353, -4.363], [-5.03, 0.007, -4.361], [-6.292, 2.176, -4.361], [-1.254, 2.181, -4.364], [-3.774, 0.728, -3.849], [-5.033, 2.909, -3.851], [-1.258, 0.725, -3.85], [-2.518, 2.904, -3.852], [-6.296, 0.728, -3.85], [-7.555, 2.906, -3.851], [-3.777, 0.727, -2.313], [-5.036, 2.907, -2.313], [-1.259, 0.727, -2.313], [-2.518, 2.907, -2.313], [-6.294, 0.727, -2.313], [-7.553, 2.907, -2.313], [-2.518, 1.454, -1.799], [-3.777, 3.634, -1.799], [0.0, 1.454, -1.799], [-1.259, 3.634, -1.799], [-5.036, 1.454, -1.799], [-6.294, 3.634, -1.799], [-2.518, 1.454, -0.257], [-3.777, 3.634, -0.257], [0.0, 1.454, -0.257], [-1.259, 3.634, -0.257], [-5.036, 1.454, -0.257], [-6.294, 3.634, -0.257], [-1.259, 2.18, 0.257], [-2.518, 4.361, 0.257], [-6.294, 2.18, 0.257], [0.0, 4.361, 0.257], [-3.777, 2.18, 0.257], [-5.036, 4.361, 0.257], [-1.259, 2.18, 1.799], [-2.518, 4.361, 1.799], [-6.294, 2.18, 1.799], [0.0, 4.361, 1.799], [-3.777, 2.18, 1.799], [-5.036, 4.361, 1.799], [0.0, 2.907, 2.313], [-1.259, 0.727, 2.313], [-5.036, 2.907, 2.313], [-6.294, 0.727, 2.313], [-2.518, 2.907, 2.313], [-3.777, 0.727, 2.313], [-0.003, 2.909, 3.85], [-1.26, 0.725, 3.851], [-5.033, 2.908, 3.852], [-6.295, 0.728, 3.852], [-2.519, 2.907, 3.852], [-3.779, 0.728, 3.849], [-1.26, 3.634, 4.37], [-5.035, 1.454, 4.367], [-7.556, 1.456, 4.363], [-2.52, 1.452, 4.364], [-6.296, 3.634, 4.361], [-3.776, 3.638, 4.366], [-1.258, 3.629, 5.911], [-3.777, 3.634, 5.906], [-5.036, 1.452, 5.907], [-7.549, 1.452, 5.903], [-6.293, 3.631, 5.903], [-2.52, 1.451, 5.906], [-7.55, 4.366, 6.412], [-6.289, 2.176, 6.419], [-1.263, 2.17, 6.417], [-2.513, 4.355, 6.418], [-3.777, 2.186, 6.417], [-5.042, 4.356, 6.417], [-6.288, 2.179, 7.962], [-7.551, 4.367, 7.955], [-1.26, 2.174, 7.963], [-3.777, 2.185, 7.961], [-5.043, 4.35, 7.961], [-2.511, 4.356, 7.962], [-7.55, 2.91, 8.422], [-3.779, 0.724, 8.42], [-2.515, 2.904, 8.489], [-6.294, 0.727, 8.487], [-1.256, 0.722, 8.487], [-5.035, 2.903, 8.489], [-3.774, 0.725, 9.92], [-7.549, 2.908, 9.919], [-2.516, 2.905, 10.124], [-6.292, 0.726, 10.122], [-5.033, 2.903, 10.12], [-1.254, 0.724, 10.12], [-3.776, 3.681, 10.518], [-7.55, 1.504, 10.517], [-4.989, 1.425, 10.52], [-2.557, 1.425, 10.519], [-6.333, 3.607, 10.517], [-1.212, 3.606, 10.518], [-7.546, 2.91, 12.361], [-3.778, 0.729, 12.363], [-1.298, 0.746, 15.172], [-5.074, 2.925, 15.173], [-2.553, 2.929, 16.683], [-6.331, 0.747, 16.684], [-3.816, 0.743, 19.01], [-0.041, 2.922, 19.011], [-1.298, 0.744, 20.514], [-5.075, 2.926, 20.513], [-2.557, 2.918, 22.846], [-6.334, 0.742, 22.842]]}, "structure_relaxed_in_r2scan": {"lattice_angstrom": [[0.0, 4.361, 0.0], [-7.553, 0.0, 0.0], [-2.496, 1.47, 37.282]], "species": ["Sb", "Sb", "Sb", "Sb", "C", "C", "C", "C", "C", "C", "C", "C", "C", "C", "C", "C", "C", "C", "C", "C", "C", "C", "C", "C", "C", "C", "C", "C", "C", "C", "C", "C", "C", "C", "C", "C", "C", "C", "C", "C", "C", "C", "C", "C", "C", "C", "C", "C", "C", "C", "C", "C", "C", "C", "C", "C", "C", "C", "C", "C", "C", "C", "C", "C", "C", "C", "C", "C", "C", "C", "C", "C", "C", "C", "C", "C", "C", "C", "C", "C", "C", "C", "C", "C", "C", "C", "C", "C", "C", "C", "C", "C", "C", "C", "C", "C", "C", "C", "C", "C", "C", "C", "C", "C", "C", "C", "C", "C", "C", "C", "C", "C", "C", "C", "C", "C", "C", "C", "C", "C", "C", "C", "C", "C", "Sb", "Sb", "Sb", "Sb", "Sb", "Sb", "Sb", "Sb", "Sb", "Sb", "Sb", "Sb"], "cartesian_positions_angstrom": [[-1.264, 3.629, -12.976], [-5.041, 1.448, -12.975], [-6.291, 3.633, -10.3], [-2.515, 1.45, -10.296], [-5.073, 2.93, -8.475], [-7.512, 2.93, -8.477], [-2.516, 2.858, -8.472], [-6.294, 0.683, -8.478], [-3.737, 0.748, -8.473], [-1.295, 0.748, -8.472], [-3.774, 3.633, -8.07], [-7.551, 1.455, -8.069], [-5.035, 1.454, -8.07], [-1.258, 3.632, -8.069], [-6.293, 3.636, -7.871], [-2.516, 1.45, -7.865], [-3.78, 3.632, -6.445], [-7.557, 1.453, -6.445], [-1.259, 3.638, -6.444], [-5.035, 1.456, -6.446], [-6.294, 3.634, -6.382], [-2.514, 1.452, -6.377], [-2.522, 4.353, -5.914], [-0.003, 0.003, -5.914], [-3.779, 2.181, -5.915], [-1.254, 2.188, -5.913], [-5.032, 0.005, -5.918], [-6.297, 2.174, -5.919], [-0.005, 0.005, -4.368], [-3.783, 2.184, -4.369], [-2.518, 4.355, -4.368], [-5.03, 0.001, -4.372], [-6.294, 2.174, -4.373], [-1.252, 2.186, -4.367], [-3.778, 0.727, -3.856], [-5.038, 2.907, -3.856], [-1.26, 0.728, -3.856], [-2.519, 2.907, -3.856], [-6.292, 0.727, -3.856], [-7.55, 2.909, -3.856], [-3.777, 0.727, -2.313], [-5.036, 2.907, -2.313], [-1.259, 0.727, -2.313], [-2.518, 2.907, -2.313], [-6.294, 0.727, -2.313], [-7.553, 2.907, -2.313], [-2.518, 1.454, -1.799], [-3.777, 3.634, -1.799], [0.0, 1.454, -1.799], [-1.259, 3.634, -1.799], [-5.036, 1.454, -1.799], [-6.294, 3.634, -1.799], [-2.518, 1.454, -0.257], [-3.777, 3.634, -0.257], [0.0, 1.454, -0.257], [-1.259, 3.634, -0.257], [-5.036, 1.454, -0.257], [-6.294, 3.634, -0.257], [-1.259, 2.18, 0.257], [-2.518, 4.361, 0.257], [-6.294, 2.18, 0.257], [0.0, 4.361, 0.257], [-3.777, 2.18, 0.257], [-5.036, 4.361, 0.257], [-1.259, 2.18, 1.799], [-2.518, 4.361, 1.799], [-6.294, 2.18, 1.799], [0.0, 4.361, 1.799], [-3.777, 2.18, 1.799], [-5.036, 4.361, 1.799], [0.0, 2.907, 2.313], [-1.259, 0.727, 2.313], [-5.036, 2.907, 2.313], [-6.294, 0.727, 2.313], [-2.518, 2.907, 2.313], [-3.777, 0.727, 2.313], [0.002, 2.907, 3.855], [-1.26, 0.728, 3.856], [-5.037, 2.908, 3.856], [-6.295, 0.728, 3.856], [-2.52, 2.909, 3.856], [-3.775, 0.727, 3.855], [-1.258, 3.634, 4.365], [-5.034, 1.454, 4.367], [-7.554, 1.455, 4.37], [-2.519, 1.455, 4.371], [-6.296, 3.636, 4.37], [-3.779, 3.636, 4.371], [-1.258, 3.634, 5.908], [-3.776, 3.638, 5.914], [-5.033, 1.453, 5.91], [-7.555, 1.457, 5.914], [-6.299, 3.633, 5.913], [-2.521, 1.454, 5.913], [-7.556, 4.37, 6.426], [-6.287, 2.176, 6.424], [-1.267, 2.179, 6.425], [-2.509, 4.358, 6.425], [-3.778, 2.19, 6.426], [-5.044, 4.358, 6.423], [-6.293, 2.172, 7.971], [-7.557, 4.369, 7.973], [-1.266, 2.18, 7.972], [-3.781, 2.19, 7.972], [-5.04, 4.357, 7.97], [-2.515, 4.357, 7.972], [-7.554, 2.909, 8.436], [-3.778, 0.73, 8.436], [-2.521, 2.907, 8.502], [-6.294, 0.722, 8.502], [-1.263, 0.73, 8.502], [-5.042, 2.907, 8.504], [-3.78, 0.725, 9.924], [-7.556, 2.907, 9.924], [-2.517, 2.906, 10.126], [-6.294, 0.726, 10.126], [-5.035, 2.906, 10.13], [-1.259, 0.727, 10.129], [-3.775, 3.678, 10.532], [-7.552, 1.499, 10.532], [-4.998, 1.43, 10.534], [-2.56, 1.43, 10.53], [-6.336, 3.612, 10.531], [-1.222, 3.612, 10.534], [-7.555, 2.907, 12.354], [-3.777, 0.725, 12.354], [-1.285, 0.737, 15.06], [-5.062, 2.918, 15.06], [-2.538, 2.916, 16.571], [-6.315, 0.737, 16.571], [-3.786, 0.738, 18.936], [-0.009, 2.918, 18.935], [-1.266, 0.737, 20.442], [-5.044, 2.918, 20.442], [-2.508, 2.919, 22.799], [-6.285, 0.739, 22.799]]}}], "run_times": ["structure search with the learned potential PET-MAD (136 atoms): 878 s on 16 vCPUs (AMD EPYC).", "r²SCAN relaxation in our DFT code (136 atoms): 111 s on 16 vCPUs (AMD EPYC).", "r²SCAN single point in our DFT code (136 atoms): 211 s on 16 vCPUs (Intel Xeon)."]}